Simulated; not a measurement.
{"formula": "Li4MnSbO6", "space_group": "C2", "property": "magnetocrystalline anisotropy and orbital moments", "method": {"name": "r²SCAN with spin–orbit coupling, in the projected form, by second variation", "program": "dft", "known_error": "Our tests hardly cover such a crystal, and so don't give its error. r²SCAN has no unique form for spins that can tilt. On 60 random magnets with small cells, in the DFT code but with older PAW data and coarser k-meshes, the spin–orbit part in its multicollinear form, which we trust less, differed from the projected form's by a median of 21%, and had the other sign for 6. In the projected form, second variation came within 10% of self-consistent runs for 56 of the 58 of those that had both."}, "notes": ["These values belong to the calculated collinear order, which may well not be the real one, and another order would have others.", "In the calculated order, spins are opposed in half of the Mn–Mn pairs at 5.09 Å and in half at 5.19 Å. The real crystal's pattern can be another.", "The anisotropy is for 0 K, and includes the dipolar energy. We haven't tested the orbital moments against measurements.", "An element's sites are numbered as they come in the structure.", "The remaining notes are on the crystal's structure and ground state.", "In our tests on oxides, the gap in r²SCAN with a U missed measured ones by 0.5 eV on average, and was about as often too wide as too narrow.", "r²SCAN+U can choose the wrong magnetic order, or give one to a crystal that really has none."], "caution": "Some of these results are doubtful; see the notes after them.", "values": {"anisotropy_constant_MJ_per_m3": 0.039, "anisotropy_energy_meV_per_magnetic_atom": 0.027, "easy_axis": "[0.93 0.30 1]", "hard_axis": "[1 −0.01 −0.85]", "direction_is_clear_of_the_known_error": false, "orbital_moments_μB": {"spins along [0.93 0.30 1]": {"Mn": -0.015}, "spins along [−0.66 1 −0.75]": {"Mn": -0.015}}}, "structure": {"cell": {"a": 5.094, "b": 9.048, "c": 5.096, "beta": 108.11}, "sites": [["Li", "2a", 0, 0, 0], ["Li", "2a", 0, 0.3141, 0], ["Li", "2a", 0, 0.6567, 0], ["Li", "2b", 0, 0.1589, 0.5], ["Mn", "2b", 0, 0.8276, 0.5], ["Sb", "2b", 0, 0.4952, 0.5], ["O", "4c", 0.2295, 0.6516, 0.7359], ["O", "4c", 0.237, 0.4841, 0.2608], ["O", "4c", 0.2446, 0.8362, 0.2804]], "relaxed_in": "r²SCAN+U (U = 1.7 eV on Mn)", "starting_structure": "a calculated one from the Open Quantum Materials Database"}, "ground_state": {"method": "r²SCAN+U", "program": "dft", "energy_above_hull_meV_per_atom": 8, "magnetic_order": "antiferromagnetic"}, "notes_on_the_results": {"notes": ["These values may be far off, even in sign, since it is an insulator whose Mn has 4 of one spin's d orbitals, and none of the other's, over 80% full.", "Spin–orbit coupling is added to the collinear state by second variation. In r²SCAN the spin moments within atomic spheres are Mn ±3.27, O1 ±0.04, O2 ±0.04 μB. This calculation leaves out the U, so its moments and gap differ from the ground state's. Without spin–orbit coupling, and on a rough k-mesh, the gap is about 1.0 eV.", "The easiest direction comes out as [0.93 0.30 1]. Spins along [−0.66 1 −0.75] cost 0.027 meV per magnetic atom more, and along [1 −0.01 −0.85], the hardest, 0.751. The barrier between the first two is K = 0.039 MJ/m³. K is less than semilocal functionals usually miss by in an insulator, so which direction is easier isn't settled. The order has less symmetry than the crystal, and this is for the domain whose spins are reversed by the shortest step along [1 −1 0] and kept by that along [110].", "In meV per magnetic atom, the energy along [−0.66 1 −0.75] less that along [0.93 0.30 1] is made of +0.0159 from spin–orbit coupling in second variation and +0.0114 from the dipolar fields between the atoms (without a sample's shape). Half the change in each element's spin–orbit energy is Li +0.0000, Mn +0.0147, Sb +0.0005, O +0.0007. That splits what two elements cause together equally between them, and would add up to the first part if second order were exact.", "Orbital moments are means over a site's atoms, projected on orthogonalised (Löwdin) atomic orbitals, in second variation, and positive where parallel to the atom's spin.", "The dipolar part is summed over the spin density of the run without spin–orbit coupling. It leaves out each atom's field on itself, taking an atom to be all the points that lie nearest to it. With touching spheres as the atoms, it would be +0.0126 meV per magnetic atom, in place of +0.0114.", "In its projected form, r²SCAN sees the spin density only along the direction that is being tested, so a tilt of the spins away from that direction has no exchange field.", "The finest k-mesh has 480 points, with a smearing of 0.05 eV. The directions are compared by their free energies at that smearing. The PAW data and the cutoff, of 594 eV, are the defaults of the DFT code."]}, "run_times": {"this_property": ["r²SCAN single point (24 atoms, 60 k-points, spin-polarised): 54 s on 8 vCPUs (Intel Xeon).", "NumPy and SciPy, dipolar sum over the spin density: 19 s on 8 vCPUs (Intel Xeon).", "r²SCAN single point with force-theorem magnetic anisotropy, continued from the converged state (24 atoms, 60 k-points, 480-point k-mesh for the non-self-consistent bands, spin-polarised): 12 min on 8 vCPUs (Intel Xeon).", "Together these used 1.7 vCPU-hours."]}}